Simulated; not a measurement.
{"formula": "Ba4H4ICl3", "space_group": "P4mm", "property": "refractive index and optical absorption", "method": {"name": "r²SCAN+rVV10 by independent particles, moved to HSE06's gap, without excitons, local fields, phonons or spin–orbit coupling", "program": "dft", "known_error": "In our tests on 54 crystals with direct gaps over 1.2 eV, it missed the refractive index measured below the gap by 3% on average, while Abbe numbers were about a quarter too high, and absorption near the edge was often only half the measured."}, "notes": ["If p, d or f levels of I form a band edge, spin–orbit coupling mixes them, which can brighten a weak or forbidden transition, though not one that parity forbids, and can shrink the spread between polarisations.", "The onsets rest on HSE06's gap, which is too narrow in such halides, and leave out excitons, which lower a real edge and so take back part of that error. In our tests on five, that gap lay from 1.5 eV under the measured edge of absorption to 0.3 above it.", "The remaining notes are on the crystal's structure and ground state.", "The gap in r²SCAN+rVV10 is typically 20 to 30% too narrow, by our tests."], "structure": {"cell": {"a": 4.435, "c": 15.034}, "sites": [["Ba", "1a", 0, 0, 0], ["Ba", "1a", 0, 0, 0.4687], ["Ba", "1b", 0.5, 0.5, 0.1928], ["Ba", "1b", 0.5, 0.5, 0.663], ["H", "2c", 0.5, 0, 0.0994], ["H", "2c", 0.5, 0, 0.5696], ["I", "1a", 0, 0, 0.764], ["Cl", "1a", 0, 0, 0.261], ["Cl", "1b", 0.5, 0.5, 0.4091], ["Cl", "1b", 0.5, 0.5, 0.9372]], "relaxed_in": "r²SCAN+rVV10", "starting_structure": "a calculated one, made by putting other elements into a structure from the Materials Project or the Crystallography Open Database and relaxing it with the learned potential PET-OMat"}, "values": {"refractive_index_at_long_wavelengths": 1.89, "electronic_permittivity": 3.56, "refractive_index_at_589_nm": 1.93, "birefringence_at_long_wavelengths": 0.009, "birefringence_at_589_nm": 0.008, "abbe_number": 29, "onset_of_direct_absorption_at_1_per_μm_eV": 5.11, "onset_above_band_gap_eV": 0.97, "onset_of_direct_absorption_at_10_per_μm_eV": 5.46, "direct_absorption_at_589_nm_per_μm": 0, "efficiency_of_an_ideal_solar_cell_0.5_μm_thick_by_direct_absorption_percent": 0.0}, "ground_state": {"method": "r²SCAN+rVV10", "program": "dft", "energy_above_hull_meV_per_atom": 19, "magnetic_order": "none"}, "notes_on_the_results": {"notes": ["Every transition is moved up by 0.70 eV, which makes the least direct gap 4.14 eV, as in HSE06. That is also its band gap.", "The transition across r²SCAN+rVV10's least direct gap, at Γ, is forbidden or nearly so: its Kane energy 2|p|²/m is under 0.01 eV. The first transition at that point whose mean Kane energy is 1 eV or more lies 0.99 eV higher.", "Direct absorption that is under 1 per μm, but can still matter in a thick piece, begins at the least direct gap of 4.14 eV.", "Some polarisation reaches 1 per μm at 5.07 eV, and at 5.15 eV all of them do, a spread of 0.08 eV. By axis, it is first reached at 5.15 eV across c and 5.07 eV along c.", "Up to 11 eV, the mean ε₂, smoothed by 0.1 eV, has peaks of 5.3 at 6.3 eV, 5.2 at 6.8 eV and 5.0 at 8.4 eV."]}, "run_times": {"this_property": ["HSE06 single point with band energies (12 atoms, 18 k-points, bands at 5 k-points): 22 s on 16 vCPUs (Intel Xeon).", "r²SCAN+rVV10 single point with independent-particle optics (12 atoms, 64 k-points, 16-point k-mesh for the optics, 116 bands, k·p interpolation between the k-points): 46 s on 4 vCPUs (Intel Xeon).", "r²SCAN+rVV10 single point with independent-particle optics (12 atoms, 64 k-points, 1 k-point for the optics, 45 empty bands): 34 s on 4 vCPUs (Intel Xeon).", "Together these used 11 vCPU-minutes."]}}